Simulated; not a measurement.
{"formula": "VFeCoIr", "space_group": "Pmmm", "property": "relaxed structure and formation energy", "method": {"name": "r²SCAN", "program": "dft", "known_error": "On magnetic metals in our tests, it missed measured formation enthalpies by 0.08 eV per atom and volumes by 2% on average. Its competing phases and elements may have used any of our builds. Put on one zero, their energies agreed within 0.13 meV per atom in nine of ten, but about one magnetic run in fifty ended in another state."}, "notes": ["A learned potential took the relaxation's first steps, and DFT finished it. No distortion of lower symmetry was looked for, except any that an order of spins or orbitals brings, so the crystal may be unstable against one.", "The values with spin–orbit coupling rest on a further run, with no atom moved and the spins started along c. All the others leave it out.", "The hull is built from a list of measured and predicted phases of these elements, in the same method. Most of those were relaxed by a learned potential and then loosely by DFT, which in a few left the potential's cell as it was.", "In our tests the cohesive energies of 22 transition metals missed by 0.4 eV per atom on average, and a compound carries its elements' errors in proportion.", "The states at the Fermi level are averaged over about 0.1 eV.", "Our list of phases has no other structure of this formula, so none was compared.", "r²SCAN puts the magnetic metals Cr, Fe and Co too low in energy beside many of their compounds, so one that has been made can seem unstable, most of all where that element is among its competing phases. In our tests, the formation energies of CoSb, Co₂P, Zr₂Co, HfCo₂, FeGe, FeSi and Cr₃Si lay about 0.1 to 0.2 eV per atom above measured ones, but those of Pt's alloys with Cr or Fe (CrPt₃, FePt, FePt₃ and Fe₃Pt) lay about as far below.", "r²SCAN can give a metal moments that are too large, or that the real one lacks, and can choose the wrong order."], "structure": {"cell": {"a": 3.622, "b": 3.681, "c": 3.749}, "sites": [["V", "1a", 0, 0, 0], ["Fe", "1g", 0, 0.5, 0.5], ["Co", "1d", 0.5, 0, 0.5], ["Ir", "1f", 0.5, 0.5, 0]], "relaxed_in": "r²SCAN", "before_relaxation": {"source": "a calculated one from the Alexandria database", "space_group": "Pmmm", "cell": {"a": 3.641, "b": 3.659, "c": 3.675}, "sites": [["V", "1a", 0, 0, 0], ["Fe", "1g", 0, 0.5, 0.5], ["Co", "1d", 0.5, 0, 0.5], ["Ir", "1f", 0.5, 0.5, 0]]}}, "values": {"formation_energy_eV_per_atom": -0.247, "energy_above_hull_meV_per_atom": 165, "cohesive_energy_eV_per_atom": 5.54, "band_gap_eV": 0.0, "states_at_fermi_level_per_eV_per_atom": 0.73, "unenhanced_sommerfeld_coefficient_mJ_per_K2_per_mol_of_atoms": 1.72, "density_g_per_cm3": 11.89, "volume_Å3_per_atom": 12.5, "magnetic_order": "ferrimagnetic", "kind_of_order_is_decided_in_this_method": true, "net_moment_μB_per_formula_unit": 2.74, "formation_energy_with_spin_orbit_eV_per_atom": -0.246, "band_gap_with_spin_orbit_eV": 0.0, "states_at_fermi_level_with_spin_orbit_per_eV_per_atom": 0.73, "dimensions_of_bonding": 3, "is_polar": false, "nearest_neighbours_Å": {"Fe–Co": 2.58, "V–Ir": 2.58}, "neighbours": {"V": "4 Ir at 2.58 Å, 4 Co at 2.61 Å and 4 Fe at 2.63 Å [cuboctahedron]", "Fe": "4 Co at 2.58 Å, 4 Ir at 2.61 Å and 4 V at 2.63 Å [cuboctahedron]", "Co": "4 Fe at 2.58 Å, 4 V at 2.61 Å and 4 Ir at 2.63 Å [cuboctahedron]", "Ir": "4 V at 2.58 Å, 4 Fe at 2.61 Å and 4 Co at 2.63 Å [cuboctahedron]"}, "shortest_distances_of_other_pairs_Å": {"V–V": 3.62, "Fe–Fe": 3.62, "Co–Co": 3.62, "Ir–Ir": 3.62}, "lowest_mixture_of_other_formulas": [{"formula": "FeCo", "space_group": "Pm-3m", "share_of_atoms": 0.5, "formation_energy_eV_per_atom": -0.219, "structure_is_from": "the Materials Project"}, {"formula": "VIr", "space_group": "Cmmm", "share_of_atoms": 0.5, "formation_energy_eV_per_atom": -0.605, "structure_is_from": "the Materials Project"}], "energy_above_that_mixture_meV_per_atom": 165}, "notes_on_the_results": {"notes": ["The formation energy is relative to bcc V, ferromagnetic bcc Fe, ferromagnetic fcc Co (lower in r²SCAN than its usual form) and fcc Ir."]}, "run_times": {"relaxation_and_ground_state": ["The learned potential PET-OMat, first guess at the structure, which DFT may not use (4 atoms): 13 s on 4 vCPUs (AMD EPYC).", "r²SCAN single point (4 atoms, 200 k-points, spin-polarised): 16 s on 4 vCPUs (AMD EPYC).", "r²SCAN relaxation, 2 runs (4 atoms, spin-polarised): 30 s (700 k-points, 6 steps) and 35 s (686 k-points, 9 steps) on 4 vCPUs (AMD EPYC).", "r²SCAN relaxation, 3 runs (spin-polarised): from 19 s (8 atoms, 392 k-points, 6 steps) to 35 s (4 atoms, 4,312 k-points, 7 steps) on 16 vCPUs (AMD EPYC), summing to 74 s.", "r²SCAN single point, 14 runs (light settings): from 7 s (4 atoms, 896 k-points) to 23 s (8 atoms, 448 k-points, spin-polarised) on 4 vCPUs (AMD EPYC), summing to 3.6 min.", "r²SCAN single point, 4 runs (8 atoms, spin-polarised, light settings): from 11 s to 29 s (both of those: 448 k-points) on 16 vCPUs (AMD EPYC), summing to 77 s.", "r²SCAN single point with band energies (4 atoms, 4,056 k-points, bands at 667 k-points, spin-polarised): 20 s on 16 vCPUs (AMD EPYC).", "r²SCAN single point with density of states (4 atoms, 2,662 k-points, spin-polarised): 14 s on 16 vCPUs (AMD EPYC).", "r²SCAN+SOC single point with density of states (4 atoms, 2,662 k-points): 26 s on 16 vCPUs (AMD EPYC).", "Together these used 77 vCPU-minutes."]}}